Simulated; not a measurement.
{"formula": "Mg2CoIr5B2", "space_group": "P4/mbm", "property": "dilute substitutional solute", "of": {"solute": "Ge"}, "method": {"name": "r²SCAN supercell, relaxed in a fixed cell and corrected for its strain", "program": "dft", "known_error": "In pure non-magnetic metals, plain r²SCAN missed 22 measured heats of solution by 0.13 eV on average and up to 0.5, 32 changes of volume by 0.6 Å³ and up to 3.8, with transition metals' the worst, and 18 bindings with a vacancy by 0.07 eV and up to 0.2, and all three heats at saturation were 0.3 to 0.7 eV too high; no compound was checked; no magnet was checked in this functional."}, "notes": ["An element's sites are numbered in the order in which the structure lists them.", "The values leave out spin–orbit coupling.", "The remaining notes are on the crystal's structure and ground state.", "r²SCAN can give a metal moments that are too large, or that the real one lacks, and can choose the wrong order."], "values": {"replaces": "Co", "heat_of_solution_from_its_element_eV": -1.52, "chemical_potential_of_the_replaced_atom_for_that_heat_from_its_element_eV": -0.34, "heat_of_solution_at_saturation_eV": -0.07, "change_of_volume_Å3_per_solute_atom": 0.3}, "structure": {"cell": {"a": 9.376, "c": 2.908}, "sites": [["Mg", "4g", 0.1764, 0.6764, 0], ["Co", "2a", 0, 0, 0], ["Ir", "2c", 0, 0.5, 0.5], ["Ir", "8j", 0.0713, 0.2144, 0.5], ["B", "4g", 0.3735, 0.8735, 0]], "relaxed_in": "r²SCAN", "starting_structure": "a calculated one from the Materials Project"}, "ground_state": {"method": "r²SCAN", "program": "dft", "energy_above_hull_meV_per_atom": 0, "magnetic_order": "antiferromagnetic"}, "notes_on_the_results": {"notes": ["One atom of Ge took the place of one of Co or Mg or B or Ir in an antiferromagnetic supercell of 80 atoms that repeats every 11.0 Å, and the atoms were relaxed in the fixed cell. Each of five unlike sites was calculated.", "Its heat of solution on Co is −1.52 eV, counted from Ge (space group Fd-3m), so dissolving it gives off heat. That is for the growth of the host that favours the solute most, with a chemical potential, counted from the element at 0 K, of −0.34 eV for Co, in equilibrium with elemental Ir and solid Mg₆Ir₁₁B₆ (structure by analogy). The heat would be 0.46 eV on Mg, 0.95 eV on B, 1.05 eV on Ir2 and 2.16 eV on Ir1, in the growth that favours each. So those differences needn't be site preferences. The Ge prefers the site of Co to that of Mg by 2.15 eV where the host is grown poorest in Co, the site of Co to that of Mg by 1.64 eV where it is poorest in Mg, the site of Co to that of B by 2.13 eV where it is poorest in B, and the site of Co to that of Ir2 by 2.23 eV where it is poorest in Ir. At saturation the heat on Co is −0.07 eV, with chemical potentials, counted from the elements at 0 K, of −1.10 eV for Ge and 0.00 eV for Co, in equilibrium with solid Mg₂Ir₅GeB₂ from the Materials Project. With little or no cost even then, it may dissolve far beyond the dilute limit, or form a compound that isn't listed.", "With the Ge on Co, relaxing moves the nearest atoms: 8 Ir by 0.01 Å inwards; 2 Co by 0.11 Å outwards. The Ge stays on the site, and as nearest neighbours has 8 Ir at 2.56 Å and 2 Co at 3.01 Å. By the cell's stress and the host's bulk modulus, each atom of Ge would swell the crystal by 0.3 Å³, or 2% of a mean atom's volume. The Ge itself has next to no moment. The cell has a net moment of 1.98 μB.", "On Mg the Ge would change the volume by −0.1 Å³, and has 3 B at 2.62 to 3.01 Å, 10 Ir at 2.68 to 2.98 Å and 2 Mg at 2.93 Å. On B it would change the volume by +13.1 Å³, and has 6 Ir at 2.34 to 2.39 Å and 1 Mg at 2.62 Å. On Ir2 it would change the volume by +1.9 Å³, and has 2 B at 2.38 Å, 2 Co at 2.46 Å and 2 Ir at 2.67 Å. On Ir1 it would change the volume by +2.5 Å³, and has 4 B at 2.30 Å and 4 Ir at 2.63 Å.", "No site between the atoms was calculated. Each cell was relaxed again after the Ge had been pushed 0.3 Å off its place, so that no symmetry could hold it. That gained no more than 0.02 eV. A lower form may still have been missed. Zero-point motion and the entropy of vibrations are left out."]}, "run_times": {"this_property": ["Choice of a supercell: 1 s on 16 vCPUs (AMD EPYC).", "r²SCAN single point (40 atoms, 288 k-points, spin-polarised): 81 s on 16 vCPUs (AMD EPYC).", "r²SCAN single point, 7 runs (spin-polarised): from 61 s (40 atoms, 288 k-points) to 17 min (80 atoms, 144 k-points) on 16 vCPUs (AMD EPYC), summing to 43 min.", "r²SCAN relaxation in a fixed cell, 15 runs (80 atoms, 3×3×3 k-mesh, spin-polarised): from 78 s (4 steps) to 10 min (6 steps) on 16 vCPUs (AMD EPYC), summing to 70 min.", "Together these used 31 vCPU-hours.", "Its runs, timed or not, include those on the perfect crystal, but not any shared ones behind its elements' energies and its competing phases."]}}